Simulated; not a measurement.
{"formula": "C6H4CuN5", "space_group": "P-1", "property": "point defect", "of": {"defect": "C vacancy", "site": ["C", "2i", 0.1756, 0.1623, 0.515]}, "method": {"name": "r²SCAN+rVV10 supercell at one k-point, searched from several starting structures in PBEsol, corrected for its size, and set against HSE06's band edges", "program": "VASP 6.6.1, with our DFT code for the band edges and the permittivity, and pydefect 0.10.1 for the correction"}, "notes": ["Only the nearest neighbours are listed, so longer bonds may be left out.", "The remaining notes are on the crystal's structure and ground state.", "The gap in r²SCAN+rVV10 is typically 20 to 30% too narrow, by our tests."], "caution": "Some of these results are doubtful; see the notes after them.", "values": {"stable_charges": null, "transition_levels": null, "formation_energy_with_fermi_level_at_valence_band_top_eV": null, "formation_energy_with_fermi_level_in_mid_gap_eV": null}, "structure": {"cell": {"a": 5.751, "b": 7.613, "c": 7.973, "alpha": 69.9, "beta": 76.37, "gamma": 84.86}, "sites": [["Cu", "2i", 0.2261, 0.3663, 0.1181], ["C", "2i", 0.0476, 0.0711, 0.6925], ["C", "2i", 0.1393, 0.6389, 0.5525], ["C", "2i", 0.1613, 0.9103, 0.806], ["C", "2i", 0.1756, 0.1623, 0.515], ["C", "2i", 0.1838, 0.8676, 0.2534], ["C", "2i", 0.2767, 0.7186, 0.3782], ["N", "2i", 0.0575, 0.7464, 0.9158], ["N", "2i", 0.0844, 0.302, 0.3933], ["N", "2i", 0.2382, 0.6358, 0.9742], ["N", "2i", 0.3962, 0.9031, 0.796], ["N", "2i", 0.4408, 0.7314, 0.9016], ["H", "2i", 0.2063, 0.5242, 0.6554], ["H", "2i", 0.2895, 0.9358, 0.1178], ["H", "2i", 0.3541, 0.1151, 0.4669], ["H", "2i", 0.4556, 0.6665, 0.3396]], "relaxed_in": "r²SCAN+rVV10", "starting_structure": "a measured one from the Crystallography Open Database"}, "ground_state": {"method": "r²SCAN+rVV10", "program": "our DFT code", "energy_above_hull_meV_per_atom": 272, "magnetic_order": "none"}, "notes_on_the_results": {"notes": ["Charges from +2 to −2 were calculated, in a supercell of 128 atoms whose images lie 10.0 Å apart. There, at one mean-value k-point, away from Γ, VASP relaxed ten defect structures with PBEsol, and then, with r²SCAN+rVV10, the best at each charge that the defect held. A relaxation stops, often at its first step in the second functional, once it is predicted to gain under 4 meV more in the first or 8 meV in the second, and that gain is counted. One that runs out of steps may have up to 50 meV left. The size correction (after Kumagai and Oba) uses a static permittivity of 3.0 to 5.0 by axis. Of two sites it is on the one that is lowest at a charge of 0, by 0.23 eV in PBEsol. Its other charges were started only there, and on another site its levels may differ. Of the six sites that C has, only three were calculated.", "The band edges are HSE06's, by our DFT code, 3.1 eV apart. Aligned by the mean electrostatic potential, HSE06's valence-band top lies 0.75 eV below r²SCAN+rVV10's, and its conduction-band bottom 0.40 eV above r²SCAN+rVV10's, whose gap is 1.90 eV with the supercell's settings. Unless it is said below, a deep level stays put while those edges move, so its depth changes by that edge's shift.", "The defect's levels aren't settled, since at a charge of +1 and −1 a run didn't finish or didn't settle.", "The study goes on without counting those runs of the defect, so none of the numbers below is settled. That leaves no calculated state at a charge of +1, though one there may be stable. It may lie far lower, so any formation energy below may be far too high, and any charge beyond those that were calculated is a guess. As the Fermi level rises through the gap, the defect's charge goes from 0 to −1. (0/−1) lies 1.56 eV above the valence-band top and 1.49 eV below the conduction-band bottom.", "At a charge of 0, one H atom nearby moves 1.7 Å, into the empty site, and then has 1 C at 1.09 Å. At a charge of −1, with one unpaired electron and 79% of the atoms' spin on one N and one Cu, one H atom nearby moves 1.3 Å, into the empty site, and then has 1 C at 1.09 Å.", "Formation energy, not settled: 2.43 eV with the Fermi level in mid-gap (2.43 eV at the valence-band top and 0.94 eV at the conduction-band bottom), with a chemical potential, counted from the element at 0 K, of 0.00 eV for C, in equilibrium with elemental C and solid C₃H₆N₆. By these energies the crystal can't form from H₂ and N₂ at 1000 K and 1 bar (−0.71 eV for H and −1.03 eV for N), so, of the growths that its competing phases allow, the one that needs the least of those gases is taken, whether or not it is the best. These energies put the crystal 269 meV per atom above its competing phases of other formulas, so it is taken as level with them, which narrows the chemical potentials' range or fixes them.", "At a charge of −1 the defect can capture a hole from the valence-band top, which frees 1.56 eV. Its luminescence isn't settled, since its levels aren't, so these numbers are only for information. The atoms then move, by 3.2 amu^½ Å in mass-weighted distance, and give 0.42 eV to phonons, so the emission peaks at 1.15 eV. Of that relaxation, 0.02 eV is the correction for the cell's size, mostly for the ions' polarisation beyond it. The motion and its forces are only those within the cell. By the forces that set off that motion, the phonons' mean energy is 67 meV, and so the Huang–Rhys factor is 6.2. That makes the band 0.39 eV wide at half its height in the cold, and 0.42 eV at 300 K. The two states' parabolas cross 0.79 eV up, which is the classical barrier to capture without light. Any error in HSE06's gap passes into these energies.", "At a charge of +1 and −1 at least one starting structure didn't settle, or rearranged the whole cell, and is left out. It didn't settle on every site, so a lower one may have been missed.", "The remaining notes are on the crystal's structure and ground state.", "Its volume ends 6% smaller than in the measured structure from which it began. The calculation leaves out thermal and zero-point expansion."], "on_the_method": {"known_error": "This sort of defect wasn't checked systematically, but donors' levels deeper than 0.1 eV were 0.4 eV from measured ones on average, and anion vacancies' 0.6 eV; formation energies were 0.5 eV off for Schottky and Frenkel pairs, nearly all in halides, and a like calculation of neutral oxygen vacancies was 0.8 eV off."}}, "run_times": {"this_property": ["Our DFT code, r²SCAN single point, 2 runs (32 atoms): 7 s (36 k-points) and 13 s (140 k-points) on 16 vCPUs (AMD EPYC).", "Our DFT code, r²SCAN single point with band energies, 3 runs (32 atoms, 36 k-points): from 9 s (bands at 30 k-points) to 22 s (bands at 146 k-points) on 16 vCPUs (AMD EPYC), summing to 42 s.", "Our DFT code, HSE06 single point with band energies (32 atoms, 36 k-points, bands at 2 k-points): 2.6 min on 16 vCPUs (AMD EPYC).", "Our DFT code, r²SCAN single point with band energies (32 atoms, 60 k-points, bands at 4 k-points): 10 s on 16 vCPUs (AMD EPYC).", "Our DFT code, r²SCAN DFPT Γ-point phonons, permittivity and Born charges with their ground state (32 atoms, 48 k-points, further k-points of its own for the field's response): 94 s on 16 vCPUs (AMD EPYC).", "pydefect, finite-size charge corrections, 8 runs: 2 to 4 s each on 4 vCPUs, summing to 22 s.", "Its runs, timed or not, include those on the perfect crystal, and any on an element, but not those behind its hull of competing phases."]}}